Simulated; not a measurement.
{"series": "On ScF₃(100) at its fivefold site, a compound of Al hands one CH₃ to one Sc atom, and leaves with one of the surface's halogen atoms", "what_changes": "the ligands that stay", "about": "These values are gathered from the members' own records, and the series may have further members that aren't given here. A pair of members is compared in the methods that have both. The methods disagree on it if two put it in opposite orders, each by more than any stated margin, and it's otherwise too close to tell if one is within that margin. Signs are counted likewise. A percentage is null where the mean size is within the margin. Agreement between methods doesn't show that they're right.", "quantities": [{"quantity": "the adsorption energy, in eV", "methods_and_checks": ["A model of a step in thermal atomic layer etching. Materials and reagents are varied systematically, so this pair needn't be a known or workable etch. A star marks what is bound to the surface. Each gas is the one written molecule, though some would condense or form dimers, as those of Al and Ga do strongly. Plane-wave PAW DFT on slabs in the DFT code, with no zero-point terms. A learned potential proposed the structures, r²SCAN+rVV10 converged them, and any other method is a single point on those. This sort missed our check against the temperatures at which chlorosilanes begin to exchange Cl for F on fluoride powders, which tests only an order. Over 14 cases, the path's highest point over the free reagent in r²SCAN+rVV10 put 16 of 22 like pairs (73%) in the measured order, where the mark was 75% and chance gives 50%. No other reagent or sort of surface was tested. Si(CH₃)₄, which doesn't react, lay above SiCl₄ on 5 of the 5 fluorides that have both values, where the mark was 5 of 6. No single step's measured barrier was found. RPBE has no dispersion term, so can put a state that dispersion binds, as it does a large adsorbed molecule, far too high. The methods' agreement is therefore also counted without it. A search with twice the effort and another seed led DFT to a highest saddle or a product over 0.1 eV lower in 8 of 28 repeated cases (by up to 1.19 eV), and to another sort of outcome in 3. On bare oxides alone, it found a lower one in 4 of 7. "], "members": [{"member": "Al(CH₃)₃", "note": "F* + Al(CH₃)₃ → CH₃* + AlF(CH₃)₂. The gas is bound as an adduct, by its Al to the surface's F. Its own record lists a doubt.", "r²SCAN+rVV10": -1.96, "HSE06-D3(BJ)": -1.8, "rev-vdW-DF2": -1.51, "RPBE": -0.4, "ωB97M-V": -1.9}, {"member": "AlCl(CH₃)₂", "note": "F* + AlCl(CH₃)₂ → CH₃* + AlFCl(CH₃). The gas is bound as an adduct, by its Al to the surface's F. Its own record lists a doubt.", "r²SCAN+rVV10": -2.36, "HSE06-D3(BJ)": -2.24, "rev-vdW-DF2": -1.93, "RPBE": -0.89, "ωB97M-V": -2.33}], "agreement": {"margin": 0.03, "all methods but RPBE": {"on_each_member's_sign": {"agree": 2, "disagree": 0}, "on_each_pair's_order": {"agree": 1, "disagree": 0}}, "all methods": {"on_each_member's_sign": {"agree": 2, "disagree": 0}, "on_each_pair's_order": {"agree": 1, "disagree": 0}}, "HSE06-D3(BJ) against r²SCAN+rVV10": {"on_each_member's_sign": {"agree": 2, "disagree": 0}, "on_each_pair's_order": {"agree": 1, "disagree": 0}, "mean_difference": 0.14, "mean_absolute_difference_as_percent_of_the_mean_size": 6.5, "mean_absolute_difference_in_changes_between_members_as_percent_of_their_mean_size": 10.0}, "rev-vdW-DF2 against r²SCAN+rVV10": {"on_each_member's_sign": {"agree": 2, "disagree": 0}, "on_each_pair's_order": {"agree": 1, "disagree": 0}, "mean_difference": 0.44, "mean_absolute_difference_as_percent_of_the_mean_size": 20.4, "mean_absolute_difference_in_changes_between_members_as_percent_of_their_mean_size": 5.0}, "ωB97M-V against r²SCAN+rVV10": {"on_each_member's_sign": {"agree": 2, "disagree": 0}, "on_each_pair's_order": {"agree": 1, "disagree": 0}, "mean_difference": 0.045, "mean_absolute_difference_as_percent_of_the_mean_size": 2.1, "mean_absolute_difference_in_changes_between_members_as_percent_of_their_mean_size": 7.5}, "RPBE against r²SCAN+rVV10": {"on_each_member's_sign": {"agree": 2, "disagree": 0}, "on_each_pair's_order": {"agree": 1, "disagree": 0}, "mean_difference": 1.51, "mean_absolute_difference_as_percent_of_the_mean_size": 70.1, "mean_absolute_difference_in_changes_between_members_as_percent_of_their_mean_size": 22.5}}}, {"quantity": "the reaction energy, in eV", "methods_and_checks": ["A model of a step in thermal atomic layer etching. Materials and reagents are varied systematically, so this pair needn't be a known or workable etch. A star marks what is bound to the surface. Each gas is the one written molecule, though some would condense or form dimers, as those of Al and Ga do strongly. Plane-wave PAW DFT on slabs in the DFT code, with no zero-point terms. A learned potential proposed the structures, r²SCAN+rVV10 converged them, and any other method is a single point on those. This sort missed our check against the temperatures at which chlorosilanes begin to exchange Cl for F on fluoride powders, which tests only an order. Over 14 cases, the path's highest point over the free reagent in r²SCAN+rVV10 put 16 of 22 like pairs (73%) in the measured order, where the mark was 75% and chance gives 50%. No other reagent or sort of surface was tested. Si(CH₃)₄, which doesn't react, lay above SiCl₄ on 5 of the 5 fluorides that have both values, where the mark was 5 of 6. No single step's measured barrier was found. RPBE has no dispersion term, so can put a state that dispersion binds, as it does a large adsorbed molecule, far too high. The methods' agreement is therefore also counted without it. A search with twice the effort and another seed led DFT to a highest saddle or a product over 0.1 eV lower in 8 of 28 repeated cases (by up to 1.19 eV), and to another sort of outcome in 3. On bare oxides alone, it found a lower one in 4 of 7. "], "members": [{"member": "Al(CH₃)₃", "note": "F* + Al(CH₃)₃ → CH₃* + AlF(CH₃)₂. Its own record lists a doubt.", "r²SCAN+rVV10": 0.67, "HSE06-D3(BJ)": 0.79, "rev-vdW-DF2": 0.69, "RPBE": 0.9, "ωB97M-V": 0.65}, {"member": "AlCl(CH₃)₂", "note": "F* + AlCl(CH₃)₂ → CH₃* + AlFCl(CH₃). The surface after is in the lowest form that was found with the ligand on that atom, and not the path's own. r²SCAN+rVV10 chose that product, and in RPBE the path's own is lower. Its own record lists a doubt.", "r²SCAN+rVV10": 0.79, "rev-vdW-DF2": 0.99, "RPBE": 1.6, "HSE06-D3(BJ)": 1.09, "ωB97M-V": 0.79}], "agreement": {"margin": 0.03, "all methods but RPBE": {"on_each_member's_sign": {"agree": 2, "disagree": 0}, "on_each_pair's_order": {"agree": 1, "disagree": 0}}, "all methods": {"on_each_member's_sign": {"agree": 2, "disagree": 0}, "on_each_pair's_order": {"agree": 1, "disagree": 0}}, "HSE06-D3(BJ) against r²SCAN+rVV10": {"on_each_member's_sign": {"agree": 2, "disagree": 0}, "on_each_pair's_order": {"agree": 1, "disagree": 0}, "mean_difference": 0.21, "mean_absolute_difference_as_percent_of_the_mean_size": 28.8, "mean_absolute_difference_in_changes_between_members_as_percent_of_their_mean_size": 150.0}, "rev-vdW-DF2 against r²SCAN+rVV10": {"on_each_member's_sign": {"agree": 2, "disagree": 0}, "on_each_pair's_order": {"agree": 1, "disagree": 0}, "mean_difference": 0.11, "mean_absolute_difference_as_percent_of_the_mean_size": 15.1, "mean_absolute_difference_in_changes_between_members_as_percent_of_their_mean_size": 150.0}, "ωB97M-V against r²SCAN+rVV10": {"on_each_member's_sign": {"agree": 2, "disagree": 0}, "on_each_pair's_order": {"agree": 1, "disagree": 0}, "mean_difference": -0.01, "mean_absolute_difference_as_percent_of_the_mean_size": 1.4, "mean_absolute_difference_in_changes_between_members_as_percent_of_their_mean_size": 16.7}, "RPBE against r²SCAN+rVV10": {"on_each_member's_sign": {"agree": 2, "disagree": 0}, "on_each_pair's_order": {"agree": 1, "disagree": 0}, "mean_difference": 0.52, "mean_absolute_difference_as_percent_of_the_mean_size": 71.2, "mean_absolute_difference_in_changes_between_members_as_percent_of_their_mean_size": 483.3}}}]}